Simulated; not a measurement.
{"formula": "CuV6O15", "space_group": "P1", "property": "refractive index and optical absorption", "method": {"name": "r²SCAN+U by independent particles, moved to HSE06's gap, without excitons, local fields, phonons or spin–orbit coupling", "program": "dft", "known_error": "We have no test on magnets, and in our tests on 54 other crystals with direct gaps over 1.2 eV, it missed the refractive index measured below the gap by 3% on average."}, "notes": ["Those differ slightly, which adds to the error of any difference between the runs, and can by itself fail a check.", "HSE06 can hold up moments and open a false gap in a compound that is really a metal, as many with one d electron or a mixed valence are.", "The onsets share the error of HSE06's gap. In our tests on seven magnetic oxides of Ti or V, HSE06's gap was 0.9 to 2.2 eV wider than the measured one.", "Coordinates of k are in the reciprocal axes of the conventional cell.", "The remaining notes are on the crystal's structure and ground state.", "r²SCAN binds monovalent Cu in oxides too weakly against divalent Cu and the metal, by about 0.1 eV for each Cu atom in our test against measurement. So it makes Cu₂O unstable against CuO and Cu, though the real one is stable.", "r²SCAN+U can choose the wrong magnetic order, or give one to a crystal that really has none.", "A U can give moments to a compound with one d electron that really has none, as it does the metal SrVO₃, and VO₂, whose ions really pair."], "caution": "Some of these results are doubtful; see the notes after them.", "structure": {"cell": {"a": 7.199, "b": 7.858, "c": 10.101, "alpha": 106.66, "beta": 90.17, "gamma": 103.11}, "sites": [["Cu", "1a", 0.0036, -0.0113, 0.0072], ["Cu", "1a", 0.4682, 0.1244, 0.7134], ["V", "1a", 0.1053, 0.4148, 0.2491], ["V", "1a", 0.1327, 0.4994, 0.9384], ["V", "1a", 0.2192, 0.8644, 0.2363], ["V", "1a", 0.3355, 0.3198, 0.4763], ["V", "1a", 0.414, 0.6646, 0.7562], ["V", "1a", 0.4407, 0.7455, 0.4403], ["V", "1a", 0.6031, 0.4037, 0.2443], ["V", "1a", 0.6277, 0.5116, 0.9421], ["V", "1a", 0.7201, 0.8578, 0.2346], ["V", "1a", 0.8309, 0.3109, 0.4659], ["V", "1a", 0.9146, 0.6457, 0.7519], ["V", "1a", 0.9428, 0.7552, 0.4477], ["O", "1a", -0.0023, 0.949, 0.5572], ["O", "1a", 0.0622, 0.2145, 0.1386], ["O", "1a", 0.0843, 0.3464, 0.4267], ["O", "1a", 0.095, 0.2857, 0.8849], ["O", "1a", 0.1417, 0.5518, 0.1242], ["O", "1a", 0.1473, 0.5817, 0.7691], ["O", "1a", 0.1725, 0.7008, 0.3913], ["O", "1a", 0.1969, 0.8777, 0.0788], ["O", "1a", 0.2738, 0.0808, 0.3433], ["O", "1a", 0.3441, 0.2766, 0.6238], ["O", "1a", 0.3677, 0.456, 0.3007], ["O", "1a", 0.3976, 0.5835, 0.9271], ["O", "1a", 0.4036, 0.5996, 0.5714], ["O", "1a", 0.4534, 0.8814, 0.8021], ["O", "1a", 0.4578, 0.81, 0.2622], ["O", "1a", 0.4842, 0.9455, 0.5533], ["O", "1a", 0.5465, 0.2088, 0.1373], ["O", "1a", 0.5568, 0.2922, 0.8818], ["O", "1a", 0.5961, 0.3451, 0.4219], ["O", "1a", 0.6402, 0.5534, 0.1257], ["O", "1a", 0.6522, 0.6006, 0.7765], ["O", "1a", 0.6879, 0.709, 0.3958], ["O", "1a", 0.75, 0.8732, 0.0774], ["O", "1a", 0.7735, 0.0784, 0.3439], ["O", "1a", 0.8141, 0.2856, 0.6165], ["O", "1a", 0.8636, 0.4439, 0.2888], ["O", "1a", 0.8917, 0.5533, 0.9169], ["O", "1a", 0.9028, 0.6007, 0.5674], ["O", "1a", 0.9563, 0.8126, 0.2704], ["O", "1a", 0.9769, 0.865, 0.8168]], "relaxed_in": "r²SCAN+U (U = 1 eV on V)", "starting_structure": "a calculated one from the Alexandria database"}, "values": {"refractive_index_at_long_wavelengths": 2.73, "electronic_permittivity": 7.44, "refractive_index_at_589_nm": 2.73, "refractive_index_at_589_nm_by_polarisation": {"at 5° from a": 2.23, "at 34° from b": 2.56, "at 50° from c": 3.28}, "birefringence_at_long_wavelengths": 0.311, "birefringence_at_589_nm": 1.048, "abbe_number": null, "onset_of_direct_absorption_at_1_per_μm_eV": 0.88, "onset_above_band_gap_eV": 0.0, "onset_of_direct_absorption_at_10_per_μm_eV": 1.39, "direct_absorption_at_589_nm_per_μm": 9.4, "efficiency_of_an_ideal_solar_cell_0.5_μm_thick_by_direct_absorption_percent": 27.2}, "ground_state": {"method": "r²SCAN+U", "program": "dft", "energy_above_hull_meV_per_atom": 17, "magnetic_order": "ferromagnetic", "kind_of_order_is_decided_in_this_method": false}, "notes_on_the_results": {"notes": ["Every transition is moved up by 0.64 eV, which makes the least direct gap 0.88 eV, as in HSE06. That is also its band gap. The calculated cell is nearly 2 copies of a smaller one, whose bands it folds together, so the least direct gap here may be an indirect gap of that smaller cell.", "The transition across r²SCAN+U's least direct gap, at the zone-boundary point k = (0, 0, 0.5) in this cell's folded zone, is forbidden or nearly so: its Kane energy 2|p|²/m is under 0.01 eV. No transition at that point up to 3.0 eV higher has a mean Kane energy of 1 eV.", "Some polarisation reaches 1 per μm at 0.88 eV, and at 1.02 eV all of them do, a spread of 0.14 eV. The first polarisation lies at 29° from c and the last at 13° from b, 85° apart.", "Up to 8 eV, the mean ε₂, smoothed by 0.1 eV, has peaks of 3.5 at 1.5 eV, 3.4 at 2.4 eV, 4.7 at 3.9 eV and 5.7 at 5.0 eV.", "Light of 589 nm lies above the direct gap, so the index there is the real part of a complex one, which we haven't tested and which can change fast with the wavelength. The mean index rises by 0.0561 from 656 to 486 nm, for an Abbe number of 30.8, which doesn't count, since the crystal absorbs at or near those wavelengths.", "Sunlight (AM1.5G) offers 52.1 mA/cm² above the band gap of 0.88 eV, of which a film 500 nm thick on a mirror, with no reflection at its front, absorbs 50.0. With only the radiative loss of a perfect absorber with that gap, a film's efficiency would be 27.2%. That is as uncertain as the absorption near the edge.", "The shift exceeds the gap that it corrects, so the strength of the absorption near the edge is uncertain. Where that absorption is strong, the index is uncertain too, even at long wavelengths. In a magnet one shift for all transitions is crude, and those within an ion's own shell, which colour many such crystals, are missing.", "The remaining notes are on the crystal's structure and ground state.", "The magnetic order is undecided, since the lowest states are too close to rank with confidence."]}, "run_times": {"this_property": ["HSE06 single point with band energies, 2 runs (44 atoms, 18 k-points, spin-polarised): 3.5 min (bands at 7 k-points) and 4.3 min (bands at 8 k-points) on 32 vCPUs (AMD EPYC).", "PBEsol+U single point, 2 runs (44 atoms, 6 k-points, spin-polarised): 26 to 36 s each on 4 vCPUs (AMD EPYC).", "PBEsol+U search for the lowest filling of the orbitals (44 atoms, 6 k-points, spin-polarised, light settings): 2.0 min on 4 vCPUs (AMD EPYC).", "HSE06 single point with band energies (44 atoms, 18 k-points, bands at 8 k-points, spin-polarised): 22 min on 32 vCPUs (AMD EPYC).", "r²SCAN+U single point with independent-particle optics, 2 runs (44 atoms, 72 k-points, spin-polarised): 7.9 min (1 k-point for the optics, 110 empty bands) and 71 min (180 empty bands, k·p interpolation between the k-points) on 16 vCPUs (AMD EPYC).", "Together these used 37 vCPU-hours."]}}